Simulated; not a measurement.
{"formula": "VCoIr2", "space_group": "P4/mmm", "property": "magnetocrystalline anisotropy and orbital moments", "method": {"name": "r²SCAN with spin–orbit coupling, in the projected form, by second variation, summed by tetrahedra", "program": "dft", "known_error": "On 20 ferromagnetic metals in our tests, given their measured structures and orders, it had the measured easy direction for 16 and the anisotropy constant within a factor of two for 10, but another order can reverse its sign. r²SCAN has no unique form for spins that can tilt. On 60 random magnets with small cells, in the DFT code but with smearing, older PAW data and coarser k-meshes, the spin–orbit part in its multicollinear form, which we trust less, differed from the projected form's by a median of 21%, and had the other sign for 6. In the projected form, second variation came within 10% of self-consistent runs for 56 of the 58 of those that had both."}, "notes": ["With so heavy an element, second variation can be a third off a self-consistent result.", "The anisotropy is for 0 K, and includes the dipolar energy. We haven't tested the orbital moments against measurements.", "The remaining notes are on the crystal's structure and ground state.", "r²SCAN puts the magnetic metals Cr, Fe and Co too low in energy beside many of their compounds, so one that has been made can seem unstable, most of all where that element is among its competing phases.", "r²SCAN can give a metal moments that are too large, or that the real one lacks, and can choose the wrong order."], "values": {"anisotropy_constant_MJ_per_m3": 5.72, "anisotropy_energy_meV_per_magnetic_atom": 1.9, "easy_axis": "c", "direction_is_clear_of_the_k_point_error": true, "orbital_moments_μB": {"spins along c": {"Co": 0.055}, "spins along a": {"Co": 0.035}}}, "structure": {"cell": {"a": 3.788, "c": 3.61}, "sites": [["V", "1a", 0, 0, 0], ["Co", "1c", 0.5, 0.5, 0], ["Ir", "2e", 0, 0.5, 0.5]], "relaxed_in": "r²SCAN", "starting_structure": "a calculated one from the Alexandria database"}, "ground_state": {"method": "r²SCAN", "program": "dft", "energy_above_hull_meV_per_atom": 44, "magnetic_order": "antiferromagnetic"}, "notes_on_the_results": {"notes": ["In the calculated order, spins are parallel out to 3.61 Å, and opposed in all of the Co–Co pairs at 3.79 Å and in all at 5.23 Å. The real crystal's pattern can be another.", "Spin–orbit coupling is added to the collinear state by second variation. In r²SCAN the spin moments within atomic spheres are Co ±1.41 μB.", "The easy axis is c. Spins at right angles to it, along a, cost 1.85 meV per magnetic atom more, so K = 5.72 MJ/m³, to within about 0.20 from the k-points and how they are summed.", "In meV per magnetic atom, the energy along a less that along c is made of +1.88 from spin–orbit coupling in second variation with smearing, −0.03 from removing the smearing and +0.01 from the dipolar fields between the atoms (without a sample's shape). Half the change in each element's spin–orbit energy is V −0.11, Co −0.12, Ir +1.87. That splits what two elements cause together equally between them, and would add up to the first part if second order were exact.", "Orbital moments are means over a site's atoms, projected on orthogonalised (Löwdin) atomic orbitals, in second variation, and positive where parallel to the atom's spin.", "The dipolar part is summed over the spin density of the run without spin–orbit coupling. It leaves out each atom's field on itself, taking an atom to be all the points that lie nearest to it.", "In its projected form, r²SCAN sees the spin density only along the direction that is being tested, so a tilt of the spins away from that direction has no exchange field.", "The finest k-mesh has 3,456 points. The directions' energies are summed on it by tetrahedra, which have no smearing but converge more slowly with the k-mesh. The density, the spin and orbital moments and the elements' shares have a Gaussian smearing of 0.1 eV. The PAW data and the cutoff, of 627 eV, are the defaults of the DFT code."]}, "run_times": {"this_property": ["r²SCAN single point (8 atoms, 432 k-points, spin-polarised): 20 s on 4 vCPUs (Intel Xeon).", "NumPy and SciPy, dipolar sum over the spin density: 3 s on 4 vCPUs (Intel Xeon).", "r²SCAN single point with force-theorem magnetic anisotropy, continued from the converged state (8 atoms, 432 k-points, 3,456-point k-mesh for the non-self-consistent bands, spin-polarised): 3.0 min on 4 vCPUs (Intel Xeon).", "Together these used 14 vCPU-minutes."]}}